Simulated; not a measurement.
{"formula": "La4InSi", "space_group": "P2_1/m", "property": "electric field gradients and quadrupole couplings", "method": {"name": "r²SCAN", "program": "dft", "known_error": "These runs use the DFT code's usual PAW data, as the ground state did."}, "notes": ["The gradients are for atoms at rest. Vzz is the tensor's principal value of largest size. A coupling is the size of eQVzz/h, for the isotope's tabulated quadrupole moment Q (Stone, IAEA, INDC(NDS)-0833, 2021). A site's number counts its element's sites in the structure's order.", "Spin–orbit coupling is left out, which can move the gradients at and beside In. In our tests it moved some heavy elements' by next to nothing, and Bi's in Bi₂Se₃ by over half.", "At La1, La2, La3 and Si, a coarser mesh of k-points may change the gradient by up to a quarter, or by 0.04 × 10²¹ V/m² where it is small.", "The gradients are those of the magnetic state, whose order, uneven filling of the orbitals or slight distortion can give a site a gradient or an asymmetry that the structure's symmetry forbids. Where it makes a site's atoms differ, the largest is given. An NQR line leaves out the hyperfine field of that order, which would split it."], "caution": "The crystal's structure or ground state is in some doubt; see the notes after the results.", "structure": {"cell": {"a": 5.981, "b": 7.086, "c": 9.105, "beta": 100.51}, "sites": [["La", "2e", 0.1615, 0.25, 0.0455], ["La", "2e", 0.8008, 0.25, 0.6284], ["La", "4f", 0.3378, 0.5205, 0.7458], ["In", "2e", 0.227, 0.25, 0.4174], ["Si", "2e", 0.6564, 0.25, 0.9509]], "relaxed_in": "r²SCAN", "starting_structure": "a calculated one from the Alexandria database"}, "values": {"sites": {"La1": {"Vzz_1e21_V_per_m2": -12.2, "asymmetry": 0.3, "isotope": "139La", "quadrupole_coupling_size_MHz": 61.0, "highest_NQR_line_MHz": 13.0}, "La2": {"Vzz_1e21_V_per_m2": 7.11, "asymmetry": 0.2, "isotope": "139La", "quadrupole_coupling_size_MHz": 35.4, "highest_NQR_line_MHz": 7.56}, "La3": {"Vzz_1e21_V_per_m2": 12.7, "asymmetry": 0.79, "isotope": "139La", "quadrupole_coupling_size_MHz": 63.2, "highest_NQR_line_MHz": 12.6}, "In": {"Vzz_1e21_V_per_m2": 1.57, "asymmetry": 0.37, "Vzz_axis": "along a", "isotope": "115In", "quadrupole_coupling_size_MHz": 29.3, "highest_NQR_line_MHz": 4.84}, "Si": {"Vzz_1e21_V_per_m2": 2.03, "asymmetry": 0.46}}}, "ground_state": {"method": "r²SCAN", "program": "dft", "energy_above_hull_meV_per_atom": 35, "magnetic_order": "ferromagnetic"}, "notes_on_the_results": {"notes": ["The remaining notes are on the crystal's structure and ground state.", "DFT often gives a metal weak moments that the real one lacks, so this one's may not be real."]}, "run_times": {"this_property": ["r²SCAN single point with electric field gradients (12 atoms, 528 k-points, spin-polarised): 5.3 min on 16 vCPUs (Intel Xeon).", "r²SCAN single point with electric field gradients on a coarser k-mesh as a check (12 atoms, 270 k-points, spin-polarised): 5.2 min on 16 vCPUs (Intel Xeon).", "Together these used 2.8 vCPU-hours."]}}